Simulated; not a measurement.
{"formula": "Sc4SbS3", "space_group": "P6_3/mmc", "property": "relaxed structure and formation energy", "method": {"name": "r²SCAN", "program": "dft", "known_error": "On compounds other than oxides and halides in our tests, it missed measured formation enthalpies by 0.06 eV per atom and volumes by 1.6% on average. Its competing phases and elements may have used any of our builds. Put on one zero, their energies agreed within 0.13 meV per atom in nine of ten, but about one magnetic run in fifty ended in another state."}, "notes": ["A learned potential took the relaxation's first steps, and DFT finished it. No distortion of lower symmetry was looked for, except any that an order of spins or orbitals brings, so the crystal may be unstable against one.", "The values with spin–orbit coupling rest on a further run, with no atom moved. All the others leave it out.", "The hull is built from a list of measured and predicted phases of these elements, in the same method. Most of those were relaxed by a learned potential and then loosely by DFT, which in a few left the potential's cell as it was.", "In our tests the cohesive energies of 22 transition metals missed by 0.4 eV per atom on average, and a compound carries its elements' errors in proportion.", "The states at the Fermi level are averaged over about 0.1 eV.", "A label such as Sc1 counts that element's sites, in the structure's order.", "The formation energy is relative to hcp Sc (ferromagnetic in r²SCAN, unlike the real metal; the moments lower that metal by about 40 meV per Sc atom), rhombohedral Sb and orthorhombic S₈.", "Our list of phases has no other structure of this formula, so none was compared."], "values": {"formation_energy_eV_per_atom": -1.839, "energy_above_hull_meV_per_atom": 38, "cohesive_energy_eV_per_atom": 5.28, "band_gap_eV": 0.0, "states_at_fermi_level_per_eV_per_atom": 0.55, "unenhanced_sommerfeld_coefficient_mJ_per_K2_per_mol_of_atoms": 1.3, "density_g_per_cm3": 4.26, "volume_Å3_per_atom": 19.36, "magnetic_order": "none", "formation_energy_with_spin_orbit_eV_per_atom": -1.84, "band_gap_with_spin_orbit_eV": 0.0, "states_at_fermi_level_with_spin_orbit_per_eV_per_atom": 0.55, "dimensions_of_bonding": 3, "is_polar": false, "nearest_neighbours_Å": {"Sc–S": 2.61, "Sc–Sb": 2.89}, "neighbours": {"Sc1": "3 S at 2.61 Å, 3 Sb at 2.89 Å and 3 Sc at 3.62 Å", "Sc2": "6 S (3 at 2.62 and 3 at 2.64 Å) and 12 Sc (3 at 3.62, 3 at 3.71 and 6 at 3.77 Å) [ScS₆ octahedron]", "Sb": "6 Sc at 2.89 Å [trigonal prism]", "S1": "6 Sc at 2.64 Å", "S2": "6 Sc (3 at 2.61 and 3 at 2.62 Å)"}, "shortest_distances_of_other_pairs_Å": {"Sb–Sb": 3.77}, "lowest_mixture_of_other_formulas": [{"formula": "ScS", "space_group": "P6_3/mmc", "share_of_atoms": 0.5, "formation_energy_eV_per_atom": -2.123, "structure_is_by_analogy": true}, {"formula": "Sc2SbS", "space_group": "Pnma", "share_of_atoms": 0.5, "formation_energy_eV_per_atom": -1.631, "structure_is_from": "OQMD"}], "energy_above_that_mixture_meV_per_atom": 38}, "structure": {"cell": {"a": 3.768, "c": 25.195}, "sites": [["Sc", "4e", 0, 0, 0.1745], ["Sc", "4f", "1/3", "2/3", 0.0597], ["Sb", "2c", "1/3", "2/3", 0.25], ["S", "2a", 0, 0, 0], ["S", "4f", "1/3", "2/3", 0.6173]], "relaxed_in": "r²SCAN", "before_relaxation": {"source": "a calculated one from the Alexandria database", "space_group": "P6_3/mmc", "cell": {"a": 3.762, "c": 25.369}, "sites": [["Sc", "4e", 0, 0, 0.1734], ["Sc", "4f", "1/3", "2/3", 0.06], ["Sb", "2c", "1/3", "2/3", 0.25], ["S", "2a", 0, 0, 0], ["S", "4f", "1/3", "2/3", 0.6171]]}}, "notes_on_the_results": {"notes": ["Through its 3 S, Sc1 shares edges with 3 Sc, and corners with 9 Sc (Sc–S–Sc 92 to 180°). Through its 6 S, Sc2 shares edges with 12 Sc, and corners with 6 Sc (Sc–S–Sc 180°). That count leaves out Sb.", "The relaxed crystal is itself among the listed phases, one from Alexandria.", "No lower state came from starting with parallel spins."]}, "run_times": {"relaxation_and_ground_state": ["The learned potential PET-MAD, first guess at the structure, which DFT may not use (16 atoms): 13 s on 4 vCPUs (AMD EPYC).", "r²SCAN single point, 5 runs (16 atoms): from 10 s (36 k-points, spin-polarised) to 41 s (338 k-points) on 4 vCPUs, summing to 1.9 min.", "r²SCAN relaxation (16 atoms, 200 k-points, 5 steps): 19 s on 4 vCPUs (AMD EPYC 9R45).", "r²SCAN single point with band energies (16 atoms, 242 k-points, bands at 90 k-points): 49 s on 4 vCPUs (Intel Xeon 6975P-C).", "r²SCAN single point with density of states (16 atoms, 128 k-points, 1,024-point k-mesh for the density of states): 47 s on 4 vCPUs (Intel Xeon Platinum 8488C).", "r²SCAN+SOC single point with density of states (16 atoms, 128 k-points, 1,024-point k-mesh for the density of states): 29 s on 16 vCPUs (AMD EPYC).", "Together these used 24 vCPU-minutes."]}}